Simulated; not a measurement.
{"material": "Pm-3m LaMg(100) on P4/nmm ZrSiSe(001)", "family": "joints between two conductors", "design": {"substrate": "ZrSiSe", "film": "LaMg", "fit": 1}, "method": "One abrupt interface between two stoichiometric slabs in vacuum, at 0 K, with the film strained to the substrate. Indices are on the axes of each space group's standard setting. Each crystal was relaxed beforehand in r²SCAN+rVV10 in VASP. The learned potential PET-MAD ranked its faces and endings, and with D3 chose the arrangement, and but for magnetic metals and some other magnets set the film's thinning and inner displacements and each slab's far face, which DFT holds as they are. r²SCAN+rVV10 in our DFT code (PAW, 480 eV, dipole correction) relaxed up to 6 Å on each side of the interface, and the same atoms of each slab alone, for up to three pairs of endings. The values are those of the pair with the highest work of separation less the cost of its two cuts, which is the potential's less what the bare slabs gain in DFT.", "check_against_measurements": {"summary": "The works were compared with published values for 30 pairs. The 6 pairs of solid elements, whose values rest on estimated surface energies, were 0.27 J/m² off (root mean square), but the 24 of a metal on a carbide, nitride or boride, mostly measured as liquid drops and then raised by 28% (the median by which the solid metals' calculated surface energies exceed their liquids' measured surface tensions), were 1.3 J/m² too high on average, and their differences hardly beat predicting none (1.15 against 1.26 J/m²). The work functions of 41 faces, nearly all of elements, were 0.31 eV off, and 0.11 eV too low on average. Works between other compounds, and the distance, are unchecked. About a fifth of the library was added after this comparison: most of its magnets, ordered alloys and semimetals, every crystal of over 24 atoms, and those with Pr, Nd or a noble gas.", "properties": {"work of separation": {"bar": "missed, with an error in a change of 1.18 J/m², against a bar of 0.45 and 1.44 for predicting no change", "least_change_taken_as_resolved": "1.45 J/m²"}, "contact potential": {"bar": "missed, with an error in a change of 0.41 eV, against a bar of 0.30 and 0.82 for predicting no change", "least_change_taken_as_resolved": "0.45 eV"}}}, "warnings": ["Nothing tests how far the two crystals would react in time, or whether this interface could be grown. Other faces, endings or oxygen contents can give very different values."], "caution": "Some of these results are doubtful; see the notes after them.", "substrate": {"formula": "ZrSiSe", "space_group": "P4/nmm", "lattice_lengths_A": [3.61, 3.61, 8.538], "face": "(001)", "cells_in_the_ending": 1, "outer_planes_before_relaxing": "Se, Zr at 1.0 Å", "on_the_relaxed_bare_face": "each element's outermost atom lies at a depth of 0.0 Å for Se, 1.1 Å for Zr and 3.3 Å for Si", "bare_work_function_eV": 4.91}, "film": {"formula": "LaMg", "space_group": "Pm-3m", "lattice_lengths_A": [3.963, 3.963, 3.963], "face": "(100)", "cells_in_the_ending": 1, "outer_planes_before_relaxing": "La, Mg at 2.0 Å", "on_the_relaxed_bare_face": "each element's outermost atom lies at a depth of 0.0 Å for La and 1.9 Å for Mg", "note": "The lattice lengths are the unstrained crystal's, and the bare levels the strained film's.", "bare_work_function_eV": 2.52}, "fit": "4 cells of LaMg(100) on 5 of ZrSiSe(001), with [001] along [120], in 65.1 Å² and 84 atoms; the film is strained by +1.8% and +1.8% in the plane and −3.0% along its normal", "values": {"work_of_separation_J_per_m2": 1.6, "shortest_distance_across_A": 2.93, "contact_potential_eV": -2.39}, "standard_errors": {}, "definitions": {"work_of_separation_J_per_m2": "The energy to part the interface into two relaxed slabs, with the film still strained.", "shortest_distance_across_A": "The shortest distance between an atom of the substrate and one of the film.", "contact_potential_eV": "The film's work function less the substrate's, on the bare faces that join."}, "search": ["the learned potential PET-MAD, with D3's dispersion, relaxed 32 placings of 2 pairs of endings, and has a work of separation of 1.72 J/m² for this one", "ZrSiSe ends, before relaxing and in one cell of its face, in Se, Zr at 1.0 Å", "LaMg ends, before relaxing and in one cell of its face, in La, Mg at 2.0 Å"], "other_endings": ["in the same DFT with LaMg ending in Mg, La at 2.0 Å, which ranks 0.68 J/m² behind: contact potential −1.38 eV and work of separation 0.93 J/m², with a bare work function of 3.53 eV for LaMg and Mg–Se nearest across (its joined cell's furthest atom, of La, moved 1.13 Å; less sure, for a slab that may have changed form)"], "bonding": "shortest distance across 2.93 Å (La–Se, the film's atom first); contacts within 1.17 times their covalent radii and 0.7 Å of both atoms' shortest: La–Se 16.9 per nm² at 2.93–3.64 Å, La–Zr 4.6 per nm² at 3.58–3.63 Å", "structure": {"cell_A": [[3.61, 7.219, 0.0], [-7.219, 3.61, 0.0], [0.0, 0.0, 40.32]], "symbols": "Se Zr Si Si Zr Se Se Zr Si Si Zr Se Se Zr Si Si Zr Se Se Zr Si Si Zr Se Se Zr Si Si Zr Se Se Zr Si Si Zr Se Se Zr Si Si Zr Se Se Zr Si Si Zr Se Se Zr Si Si Zr Se Se Zr Si Si Zr Se Mg La Mg La Mg La Mg La Mg La Mg La Mg La Mg La Mg La Mg La Mg La Mg La", "substrate_atoms": 60, "positions_from_the_learned_potential_A": [[-1.81, 3.61, 6.63], [-3.61, 5.42, 7.76], [-3.61, 3.61, 9.9], [-1.81, 5.41, 9.9], [-1.8, 3.61, 12.06], [-3.61, 5.41, 13.09], [-1.8, 3.61, 15.25], [-3.61, 5.41, 16.29], [-3.6, 3.61, 18.42], [-1.81, 5.41, 18.44], [-1.81, 3.58, 20.55], [-3.6, 5.41, 21.71], [-1.81, 7.22, 6.63], [-3.61, 9.03, 7.76], [-3.61, 7.22, 9.9], [-1.81, 9.02, 9.9], [-1.8, 7.22, 12.06], [-3.61, 9.02, 13.09], [-1.8, 7.22, 15.25], [-3.61, 9.02, 16.29], [-3.62, 7.22, 18.44], [-1.81, 9.02, 18.42], [-1.82, 7.25, 20.53], [-3.6, 9.07, 21.85], [-5.42, 3.61, 6.63], [-0.0, 1.81, 7.76], [3.61, 7.22, 9.9], [-5.42, 5.41, 9.9], [-5.41, 3.61, 12.06], [-0.0, 1.8, 13.09], [-5.41, 3.61, 15.25], [-0.0, 1.8, 16.29], [3.6, 7.22, 18.43], [-5.41, 5.42, 18.43], [-5.4, 3.59, 20.51], [0.08, 1.76, 21.71], [1.8, 3.61, 6.63], [-0.0, 5.42, 7.76], [-0.0, 3.61, 9.9], [1.8, 5.41, 9.9], [1.8, 3.61, 12.06], [-0.0, 5.41, 13.09], [1.8, 3.61, 15.25], [-0.0, 5.41, 16.29], [0.0, 3.61, 18.44], [1.8, 5.42, 18.45], [-5.4, 7.24, 20.57], [-0.08, 5.42, 21.68], [1.8, 7.22, 6.63], [-3.61, 1.81, 7.76], [-0.0, 7.22, 9.9], [-1.81, 1.8, 9.9], [1.8, 7.22, 12.06], [-3.61, 1.8, 13.09], [1.8, 7.22, 15.25], [-3.61, 1.8, 16.29], [-0.0, 7.22, 18.44], [-1.8, 1.8, 18.44], [1.8, 7.22, 20.58], [-3.62, 1.81, 21.86], [-3.76, 10.14, 33.69], [0.75, 5.63, 31.78], [-3.76, 10.15, 29.86], [0.7, 5.66, 27.92], [-3.57, 10.15, 26.22], [1.3, 5.69, 24.22], [-5.57, 6.53, 33.69], [-1.06, 2.02, 31.78], [-5.57, 6.54, 29.86], [-1.03, 1.96, 27.97], [-5.6, 6.46, 26.0], [-1.47, 2.09, 24.18], [-0.15, 8.33, 33.69], [-2.86, 7.44, 31.78], [-0.15, 8.34, 29.86], [-2.96, 7.44, 28.0], [-0.32, 8.36, 26.18], [-2.65, 7.15, 24.05], [-1.96, 4.72, 33.69], [-4.67, 3.83, 31.78], [-1.96, 4.73, 29.86], [-4.56, 3.86, 27.97], [-1.93, 4.72, 26.1], [-5.09, 3.84, 23.88]], "relaxed_positions_A": [[-1.81, 3.61, 6.63], [-3.61, 5.42, 7.76], [-3.61, 3.61, 9.9], [-1.81, 5.41, 9.9], [-1.8, 3.61, 12.06], [-3.61, 5.41, 13.09], [-1.8, 3.61, 15.25], [-3.61, 5.41, 16.29], [-3.61, 3.61, 18.44], [-1.81, 5.41, 18.45], [-1.82, 3.57, 20.54], [-3.53, 5.47, 21.76], [-1.81, 7.22, 6.63], [-3.61, 9.03, 7.76], [-3.61, 7.22, 9.9], [-1.81, 9.02, 9.9], [-1.8, 7.22, 12.06], [-3.61, 9.02, 13.09], [-1.8, 7.22, 15.25], [-3.61, 9.02, 16.29], [-3.62, 7.22, 18.45], [-1.81, 9.02, 18.44], [-1.8, 7.25, 20.54], [-3.67, 9.11, 21.78], [-5.42, 3.61, 6.63], [-0.0, 1.81, 7.76], [3.61, 7.22, 9.9], [-5.42, 5.41, 9.9], [-5.41, 3.61, 12.06], [0.0, 1.8, 13.09], [-5.41, 3.61, 15.25], [0.0, 1.8, 16.29], [3.61, 7.22, 18.45], [-5.41, 5.42, 18.45], [-5.38, 3.6, 20.53], [0.07, 1.71, 21.74], [1.8, 3.61, 6.63], [-0.0, 5.42, 7.76], [-0.0, 3.61, 9.9], [1.8, 5.41, 9.9], [1.8, 3.61, 12.06], [0.0, 5.41, 13.09], [1.8, 3.61, 15.25], [0.0, 5.41, 16.29], [0.01, 3.6, 18.45], [1.8, 5.41, 18.45], [-5.41, 7.22, 20.58], [-0.1, 5.34, 21.77], [1.8, 7.22, 6.63], [-3.61, 1.81, 7.76], [-0.0, 7.22, 9.9], [-1.81, 1.8, 9.9], [1.8, 7.22, 12.06], [-3.61, 1.8, 13.09], [1.8, 7.22, 15.25], [-3.61, 1.8, 16.29], [-0.0, 7.21, 18.44], [-1.8, 1.8, 18.44], [1.77, 7.22, 20.55], [-3.61, 1.81, 22.0], [-3.64, 10.7, 33.83], [0.87, 6.19, 31.92], [-3.64, 10.71, 29.99], [0.82, 6.17, 28.04], [-3.61, 10.7, 26.29], [1.36, 6.36, 24.09], [-5.45, 7.09, 33.83], [-0.94, 2.58, 31.92], [-5.45, 7.1, 29.99], [-0.91, 2.53, 28.04], [-5.44, 7.1, 26.08], [-1.07, 3.1, 24.05], [-0.03, 8.89, 33.83], [-2.74, 8.0, 31.92], [-0.03, 8.9, 29.99], [-2.76, 8.06, 28.05], [-0.03, 8.93, 26.19], [-2.61, 7.55, 24.07], [-1.84, 5.29, 33.83], [-4.55, 4.39, 31.92], [-1.84, 5.29, 29.99], [-4.49, 4.42, 28.05], [-1.85, 5.3, 26.29], [-5.02, 4.28, 24.03]], "largest_force_eV_per_A": 0.03}, "notes_on_the_results": {"warnings": ["ZrSiSe has few states at its Fermi level, which its faces, strain or doping can therefore move, and it's calculated without spin–orbit coupling."]}, "run_times": ["structure search with the learned potential PET-MAD and D3 (84 atoms): 95 s on 16 vCPUs (Intel Xeon).", "r²SCAN+rVV10 relaxation of a slab in our DFT code, 4 runs (60 to 84 atoms): 38 to 785 s each on 16 vCPUs (Intel Xeon).", "r²SCAN+rVV10 single point of a slab in our DFT code, 2 runs (84 atoms): 202 to 258 s each on 60 vCPUs (AMD EPYC, Intel Xeon).", "r²SCAN+rVV10 single point of a slab in our DFT code (60 atoms): 195 s on 16 vCPUs (Intel Xeon).", "r²SCAN+rVV10 relaxation of a slab in our DFT code, 2 runs (24 atoms): 114 to 123 s each on 16 vCPUs (Intel Xeon).", "r²SCAN+rVV10 single point of a slab in our DFT code, 2 runs (24 atoms): 228 to 357 s each on 16 vCPUs (AMD EPYC, Intel Xeon)."]}